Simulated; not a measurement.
{"formula": "Ba7In(BO3)6", "space_group": "R-3", "property": "electric field gradients and quadrupole couplings", "method": {"name": "r²SCAN", "program": "dft", "known_error": "In our tests on 74 crystals, none a known magnet or with a U, 83 quadrupole couplings lay typically 10% from the measured ones, but small ones can be far off, and in four salts with nearly degenerate d orbitals Fe's Mössbauer splittings were mostly 1.6 to 3 times too large."}, "notes": ["The gradients are for atoms at rest. Vzz is the tensor's principal value of largest size. A coupling is the size of eQVzz/h, for the isotope's tabulated quadrupole moment Q (Stone, IAEA, INDC(NDS)-0833, 2021). A site's number counts its element's sites in the structure's order.", "Spin–orbit coupling is left out, which can move the gradients at and beside In. In our tests it moved some heavy elements' by next to nothing, and Bi's in Bi₂Se₃ by over half.", "The gradients are those of the magnetic state, whose order, uneven filling of the orbitals or slight distortion can give a site a gradient or an asymmetry that the structure's symmetry forbids. Where it makes a site's atoms differ, the largest is given. An NQR line leaves out the hyperfine field of that order, which would split it.", "The remaining notes are on the crystal's structure and ground state.", "Without a U, r²SCAN can turn an insulating oxide or halide with moments into a metal.", "r²SCAN can give a metal moments that are too large, or that the real one lacks, and can choose the wrong order."], "caution": "Some of these results are doubtful; see the notes after them.", "values": {"sites": {"Ba1": {"Vzz_1e21_V_per_m2": -8.06, "asymmetry": 0.0, "isotope": "137Ba", "quadrupole_coupling_size_MHz": 46.0, "highest_NQR_line_MHz": 23.0}, "Ba2": {"Vzz_1e21_V_per_m2": -11.1, "asymmetry": 0.84, "isotope": "137Ba", "quadrupole_coupling_size_MHz": 63.4, "highest_NQR_line_MHz": 35.2}, "In": {"Vzz_1e21_V_per_m2": 3.53, "asymmetry": 0.0, "Vzz_axis": "along c", "isotope": "115In", "quadrupole_coupling_size_MHz": 66.0, "highest_NQR_line_MHz": 11.0}, "B": {"Vzz_1e21_V_per_m2": 2.61, "asymmetry": 0.18, "isotope": "11B", "quadrupole_coupling_size_MHz": 2.56, "highest_NQR_line_MHz": 1.29}, "O1": {"Vzz_1e21_V_per_m2": -3.8, "asymmetry": 0.81, "isotope": "17O", "quadrupole_coupling_size_MHz": 2.35, "highest_NQR_line_MHz": 0.643}, "O2": {"Vzz_1e21_V_per_m2": 6.17, "asymmetry": 0.8, "isotope": "17O", "quadrupole_coupling_size_MHz": 3.82, "highest_NQR_line_MHz": 1.04}, "O3": {"Vzz_1e21_V_per_m2": 4.1, "asymmetry": 0.98, "isotope": "17O", "quadrupole_coupling_size_MHz": 2.54, "highest_NQR_line_MHz": 0.673}}}, "structure": {"cell": {"a": 13.118, "c": 9.694}, "sites": [["Ba", "3a", 0, 0, 0], ["Ba", "18f", 0.0413, 0.4678, 0.3038], ["In", "3b", 0, 0, 0.5], ["B", "18f", 0.0576, 0.1954, 0.2505], ["O", "18f", 0.0034, 0.2531, 0.1973], ["O", "18f", 0.0387, 0.1593, 0.3881], ["O", "18f", 0.043, 0.867, 0.1714]], "relaxed_in": "r²SCAN", "starting_structure": "a guess, made by putting other elements into another crystal's structure, and relaxing or resizing it with learned potentials"}, "ground_state": {"method": "r²SCAN", "program": "dft", "energy_above_hull_meV_per_atom": 8, "magnetic_order": "ferromagnetic", "kind_of_order_is_decided_in_this_method": false}, "notes_on_the_results": {"notes": ["By Löwdin's projections, In's p orbital along the axis of Vzz holds 0.35 electrons, and the two across it 0.41 each on average. These counts move charge from anions to cations, so they compare only between sites with like neighbours, and to about 0.03 electron. In our tests an imbalance of under 0.2 electron followed the gradient poorly.", "At Ba1, Ba2, B, O1, O2 and O3, a coarser mesh of k-points may change the gradient by up to a quarter, or by 0.04 × 10²¹ V/m² where it is small.", "Where the asymmetry is near 1, Vzz's sign and axis say little.", "The remaining notes are on the crystal's structure and ground state.", "The magnetic order is undecided, since no order with opposed spins was tried.", "The ground state's Fermi level lies less than 0.1 eV below a gap of about 4.5 eV, with 1 hole between them for every 32 atoms. A functional without exact exchange, or a high symmetry, can spread out a carrier that the real crystal traps."]}, "run_times": {"this_property": ["r²SCAN single point with electric field gradients, 2 runs (32 atoms, spin-polarised): 54 s (5×5×5 k-mesh) and 66 s (208 k-points) on 16 vCPUs (AMD EPYC).", "r²SCAN single point (32 atoms, 6×6×6 k-mesh, spin-polarised): 87 s on 16 vCPUs (AMD EPYC).", "Together these used 55 vCPU-minutes."]}}